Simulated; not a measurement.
{"formula": "Y4BiSbSe2", "space_group": "P2/m", "property": "plasma frequency and Fermi velocity", "method": {"name": "r²SCAN+rVV10", "program": "The DFT code and BoltzTraP2 26.3.1", "known_error": "In our tests on 28 metals, its plasma frequencies missed the measured ones by 13% in the median and were mostly too high, most of all in the magnets Fe and FeSn, at 1.7 and 2.6 times the measured."}, "notes": ["BoltzTraP2 interpolated the bands from 2006 irreducible k-points. The sums over the Fermi surface are at 300 K, without spin–orbit coupling. The plasma frequency is Drude's, unscreened. All electrons are taken to have one mean free path λ, which isn't calculated. Correlations that make electrons heavier are left out."], "structure": {"cell": {"a": 7.322, "b": 4.243, "c": 7.353, "beta": 109.54}, "sites": [["Y", "2m", 0.2626, 0, 0.75], ["Y", "2n", 0.2658, 0.5, 0.2594], ["Bi", "1a", 0, 0, 0], ["Sb", "1f", 0, 0.5, 0.5], ["Se", "1e", 0.5, 0.5, 0], ["Se", "1g", 0.5, 0, 0.5]], "relaxed_in": "r²SCAN+rVV10", "starting_structure": "a calculated one from the Alexandria database"}, "values": {"plasma_frequency_eV": 3.92, "rms_fermi_velocity_1e5_m_per_s": 6.37, "resistivity_times_mean_free_path_1e-16_ohm_m2": 21.4, "lowest_plasma_frequency_eV": 3.88, "highest_plasma_frequency_eV": 3.99, "resistivity_times_mean_free_path_along_best_axis_1e-16_ohm_m2": 20.9, "resistivity_times_mean_free_path_along_worst_axis_1e-16_ohm_m2": 22.1}, "ground_state": {"method": "r²SCAN+rVV10", "program": "dft", "energy_above_hull_meV_per_atom": 16, "magnetic_order": "none"}, "notes_on_the_results": {"notes": ["The plasma frequency is 3.99 eV at 15° from [10−1], 3.89 at 15° from [101] and 3.88 along b, with a root mean square of 3.92. On their own k-mesh, these sums have 0.39 states per eV and atom at the Fermi level.", "The resistivity times λ is 20.9 × 10⁻¹⁶ Ω m² at 7° from a, 21.2 at 7° from the normal to the ab plane and 22.1 along b, with a harmonic mean of 21.4."]}, "run_times": {"this_property": ["r²SCAN+rVV10 single point with band energies, 7 runs (8 atoms, 224 k-points): from 11 s (bands at 100 k-points) to 56 s (bands at 2,006 k-points) on 16 vCPUs, summing to 2.8 min.", "BoltzTraP2, band interpolation and Boltzmann transport, 4 runs (8 atoms, 4 bands): from 4 s (100 irreducible k-points) to 19 s (2,006 irreducible k-points) on 4 vCPUs (Intel Xeon), summing to 34 s.", "Together these used 46 vCPU-minutes."]}}